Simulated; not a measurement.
{"formula": "CePu2I6", "space_group": "C2/m", "property": "one free layer's structure and bands, and the energy to peel it off the crystal", "method": {"name": "r²SCAN+rVV10", "program": "dft", "known_error": "Layers with moments or a Hubbard U are all but untested against measurement, and in our tests of r²SCAN+rVV10 on others its exfoliation energies lay within the wide scatter of measurements for three crystals and 35% under the one measurement for a fourth, and of gapless layers only graphene has been compared, whose work function it put 0.3 eV too low."}, "notes": ["The layer's values leave out spin–orbit coupling.", "The free layer keeps the order of spins that it has within the crystal, and no other was tried.", "Without a Hubbard U, r²SCAN can turn an insulating oxide or halide with moments into a metal, so the real layer may have a gap.", "With f moments and little or no gap, the free layer can settle with other f orbitals filled than the crystal has, which isn't checked directly, and which probably made an exfoliation energy about 75% too large in one test.", "The shortest contact between the crystal's layers is I–I.", "The layer was relaxed with about 14 Å of vacuum between its images, keeping its symmetry, and wasn't tested for distortions or unstable vibrations. Its cell is converged to about 0.3% by its stress, with any steps made between relaxations in fixed cells.", "The space group and the ground state are the bulk crystal's, as are the sizes of the errors in the later notes, though their warnings about the method hold for the layer too.", "The remaining notes are on the crystal's structure and ground state.", "r²SCAN leaves the 4f electron of trivalent Ce at the Fermi level, which can make an insulator a metal. A partly filled 4f shell has several states in r²SCAN, and a calculation can end in one that is up to 0.1 eV per atom above the lowest.", "A partly filled 5f shell has several states in r²SCAN, and a calculation can end in one that is up to 0.1 eV per atom above the lowest, with another gap and another ranking of the magnetic orders. In our tests, r²SCAN's volumes for metals with moments on plutonium ran from 6% too small to 10% too large.", "The ground state's moments on plutonium are the spins alone, without the orbital moments that spin–orbit coupling brings. The real moments on plutonium, and their order, may be quite different, and in many such metals they vanish.", "DFT can miss strong correlation in the 5f bands of plutonium, so the real states at the Fermi level may be quite different.", "Without a U, r²SCAN+rVV10 can turn an insulating oxide or halide with moments into a metal.", "r²SCAN+rVV10 can give a metal moments that are too large, or that the real one lacks, and can choose the wrong order."], "caution": "Some of these results are doubtful; see the notes after them.", "structure": {"free_layer": {"layer_group_in_its_standard_setting": "c2/m11", "cell": {"a": 4.19, "b": 11.581, "gamma": 100.42}, "columns": ["element", "x", "y", "height_Å", "moment_within_its_sphere_μB"], "atoms": [["Ce", 0.0, 0.0, 0.0, 1.39], ["Pu", 0.6825, 0.3649, -0.058, 5.47], ["Pu", 0.3175, 0.6351, 0.058, 5.47], ["I", 0.2231, 0.4462, -2.26, -0.03], ["I", 0.5634, 0.1268, -1.952, -0.01], ["I", 0.8859, 0.7718, -1.85, -0.02], ["I", 0.1141, 0.2282, 1.85, -0.02], ["I", 0.4366, 0.8732, 1.952, -0.01], ["I", 0.7769, 0.5538, 2.26, -0.03]], "relaxed_in": "r²SCAN+rVV10"}, "bulk_crystal": {"cell": {"a": 19.602, "b": 4.187, "c": 9.023, "beta": 105.73}, "sites": [["Ce", "2a", 0, 0, 0], ["Pu", "4i", 0.3196, 0, 0.6341], ["I", "4i", 0.1699, 0, 0.0883], ["I", "4i", 0.1563, 0, 0.6114], ["I", "4i", 0.4931, 0, 0.7277]], "relaxed_in": "r²SCAN+rVV10", "starting_structure": "a calculated one from the Alexandria database"}}, "values": {"exfoliation_energy_meV_per_Å2": 12.8, "exfoliation_energy_meV_per_atom": 68, "exfoliation_energy_from_a_better_stacking_meV_per_Å2": 13.3, "layer_band_gap_eV": 0.0, "layer_states_at_fermi_level_per_eV_per_atom": 0.76, "layer_gap_of_one_spin_eV": 3.28, "layer_work_function_eV": 3.94, "layer_magnetic_order": "ferromagnetic", "layer_net_moment_μB_per_formula_unit": 14.0, "layer_thickness_between_outermost_nuclei_Å": 4.52, "layer_strain_when_freed_percent": {"least": 0.0, "greatest": 0.2}, "layer_spacing_in_the_crystal_Å": 7.48, "shortest_contact_between_layers_Å": 4.19}, "ground_state": {"method": "r²SCAN+rVV10", "program": "dft", "energy_above_hull_meV_per_atom": 37, "magnetic_order": "ferromagnetic"}, "notes_on_the_results": {"notes": ["By an estimate from runs of rigid layers, the crystal would gain 0.5 meV/Å² by sliding its layers to another stacking.", "The layer is a half-metal, whose Fermi level lies in the gap of one spin.", "The remaining notes are on the crystal's structure and ground state.", "The crystal's relaxation moved far from the starting structure.", "One compound that might be among its lowest competing phases, CePu₃I₈ (from Alexandria, space group C2/m, with 12 atoms in its primitive cell), went uncalculated, so the energy above the hull may be too low."]}, "run_times": {"this_property": ["r²SCAN+rVV10 single point, with its SCF unconverged, 8 runs (9 atoms, 585 k-points, spin-polarised): 15 to 23 min each on 16 vCPUs, summing to 2.6 h.", "r²SCAN+rVV10 single point, 8 runs (9 atoms, 585 k-points, spin-polarised): 28 to 44 min each on 32 vCPUs (Intel Xeon), summing to 5.0 h.", "r²SCAN+rVV10 single point, 2 runs (9 atoms, 65 k-points, spin-polarised, cell with vacuum): 17 to 18 min each on 16 vCPUs (Intel Xeon).", "r²SCAN+rVV10 relaxation in a fixed cell, with its SCF unconverged, 5 runs (9 atoms, 65 k-points, spin-polarised, cell with vacuum): 7.0 to 10 min each on 16 vCPUs (Intel Xeon), summing to 41 min.", "r²SCAN+rVV10 relaxation in a fixed cell, 5 runs (9 atoms, 65 k-points, spin-polarised, cell with vacuum): from 14 min (3 steps) to 22 min (4 steps) on 32 vCPUs (Intel Xeon), summing to 89 min.", "r²SCAN+rVV10 single point with band energies, 2 runs (9 atoms, 65 k-points, spin-polarised, cell with vacuum): 19 min (bands at 114 k-points) and 22 min (bands at 31 k-points) on 16 vCPUs (Intel Xeon).", "Together these used 280 vCPU-hours."]}}